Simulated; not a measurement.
{"formula": "Na4VO4", "space_group": "P-1", "property": "refractive index and optical absorption", "method": {"name": "r²SCAN+U by independent particles, moved to HSE06's gap, without excitons, local fields, phonons or spin–orbit coupling", "program": "dft", "known_error": "We have no test on magnets, and in our tests on 54 other crystals with direct gaps over 1.2 eV, it missed the refractive index measured below the gap by 3% on average."}, "notes": ["HSE06 can hold up moments and open a false gap in a compound that is really a metal, as many with one d electron or a mixed valence are.", "The onsets share the error of HSE06's gap. In our tests on seven magnetic oxides of Ti or V, HSE06's gap was 0.9 to 2.2 eV wider than the measured one.", "The remaining notes are on the crystal's structure and ground state.", "r²SCAN+U can choose the wrong magnetic order, or give one to a crystal that really has none.", "A U can give moments to a compound with one d electron that really has none, as it does the metal SrVO₃, and VO₂, whose ions really pair."], "caution": "Some of these results are doubtful; see the notes after them.", "values": {"refractive_index_at_long_wavelengths": 1.71, "electronic_permittivity": 2.91, "refractive_index_at_589_nm": 1.76, "refractive_index_at_589_nm_by_polarisation": {"at 33° from c": 1.74, "at 53° from a": 1.76, "at 37° from a": 1.78}, "birefringence_at_long_wavelengths": 0.033, "birefringence_at_589_nm": 0.036, "abbe_number": null, "onset_of_direct_absorption_at_1_per_μm_eV": 2.43, "onset_above_band_gap_eV": 0.22, "onset_of_direct_absorption_at_10_per_μm_eV": 5.57, "direct_absorption_at_589_nm_per_μm": 0, "efficiency_of_an_ideal_solar_cell_0.5_μm_thick_by_direct_absorption_percent": 10.1}, "structure": {"cell": {"a": 5.71, "b": 5.723, "c": 8.521, "alpha": 86.15, "beta": 70.88, "gamma": 68.69}, "sites": [["Na", "2i", 0.0441, 0.2319, 0.4344], ["Na", "2i", 0.2139, 0.7612, 0.1797], ["Na", "2i", 0.226, 0.254, 0.0146], ["Na", "2i", 0.4478, 0.264, 0.6048], ["V", "2i", 0.4016, 0.7823, 0.7562], ["O", "2i", 0.1957, 0.9815, 0.642], ["O", "2i", 0.2219, 0.641, 0.9202], ["O", "2i", 0.3211, 0.4734, 0.376], ["O", "2i", 0.4365, 0.0239, 0.1995]], "relaxed_in": "r²SCAN+U (U = 1 eV on V)", "starting_structure": "a calculated one from the Materials Project"}, "ground_state": {"method": "r²SCAN+U", "program": "dft", "energy_above_hull_meV_per_atom": 0, "magnetic_order": "antiferromagnetic"}, "notes_on_the_results": {"notes": ["Every transition is moved up by 1.24 eV, which makes the least direct gap 2.24 eV, as in HSE06. The band gap in HSE06 is 2.20 eV, and without phonons nothing is absorbed between the two.", "The transition across r²SCAN+U's least direct gap is forbidden or nearly so: its Kane energy 2|p|²/m is under 0.01 eV. No transition at that point up to 3.0 eV higher has a mean Kane energy of 1 eV.", "Some polarisation reaches 1 per μm at 2.41 eV, and at 3.03 eV all of them do, a spread of 0.62 eV. The first polarisation lies at 19° from a and the last at 43° from c, 66° apart. In between, the strongest absorption falls back to 1.1 per μm, at 2.63 eV.", "Up to 9 eV, the mean ε₂, smoothed by 0.1 eV, has 5 peaks, of which the lowest in energy and the most prominent are 0.49 at 3.7 eV, 1.6 at 5.7 eV, 4.4 at 7.5 eV and 5.2 at 8.6 eV.", "The mean index doesn't rise from 656 nm to 486, where it is 1.75 and 1.74, so it has no Abbe number.", "Sunlight (AM1.5G) offers 10.6 mA/cm² above the band gap of 2.20 eV, of which a film 500 nm thick on a mirror, with no reflection at its front, absorbs 5.8. With only the radiative loss of a perfect absorber with that gap, a film's efficiency would be 10.1%. That is as uncertain as the absorption near the edge.", "The shift exceeds the gap that it corrects, so the strength of the absorption near the edge is uncertain. Where that absorption is strong, the index is uncertain too, even at long wavelengths. In a magnet one shift for all transitions is crude, and those within an ion's own shell, which colour many such crystals, are missing."]}, "run_times": {"this_property": ["HSE06 single point with band energies (36 atoms, 20 k-points, bands at 6 k-points, spin-polarised): 87 s on 32 vCPUs (Intel Xeon).", "r²SCAN+U single point with independent-particle optics (36 atoms, 84 k-points, 272 bands, k·p interpolation between the k-points, spin-polarised): 2.8 min on 16 vCPUs (Intel Xeon).", "r²SCAN+U single point with independent-particle optics (36 atoms, 84 k-points, 1 k-point for the optics, 66 empty bands, spin-polarised): 2.8 min on 16 vCPUs (Intel Xeon).", "Together these used 2.3 vCPU-hours."]}}